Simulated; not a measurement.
{"formula": "AgZrTiS4", "space_group": "Imm2", "property": "band gap", "method": {"name": "HSE06, without phonons or spin–orbit coupling", "program": "dft", "known_error": "In our tests on 44 magnetic insulators of 3d metals, HSE06 missed the measured gap, mostly an edge of absorption, by 0.7 eV on average, and was usually too wide."}, "notes": ["The least direct gap is taken within one spin.", "HSE06 can hold up moments and open a false gap in a compound that is really a metal, as many with one d electron or a mixed valence are.", "Coordinates of k are in the reciprocal axes of the conventional cell.", "The remaining notes are on the crystal's structure and ground state.", "Without a U, r²SCAN can turn an insulating sulfide or selenide with moments into a metal, as r²SCAN did GaV₄S₈ in our tests, though most such metals had no gap in HSE06 either.", "r²SCAN can give a metal moments that are too large, or that the real one lacks, and can choose the wrong order."], "caution": "Some of these results are doubtful; see the notes after them.", "values": {"band_gap_eV": 0.36, "gap_type": "indirect", "valence_top_at": "zone-boundary point k = (0, 0, 1)", "conduction_bottom_at": "Γ", "least_direct_gap_eV": 0.87, "least_direct_gap_at": "zone-boundary point k = (0, 0, 1)", "sizes_of_the_largest_moments_within_atomic_spheres_μB": {"Ti": 0.81}}, "structure": {"cell": {"a": 7.333, "b": 7.622, "c": 10.451}, "sites": [["Ag", "2a", 0, 0, 0], ["Ag", "2b", 0, 0.5, 0.2794], ["Zr", "4d", 0, 0.2488, 0.6239], ["Ti", "4c", 0.2686, 0, 0.3829], ["S", "4c", 0.2399, 0, 0.6204], ["S", "4c", 0.2668, 0, 0.144], ["S", "4d", 0, 0.2115, 0.3838], ["S", "4d", 0, 0.2712, 0.8731]], "relaxed_in": "r²SCAN", "starting_structure": "a calculated one from the Alexandria database"}, "ground_state": {"method": "r²SCAN", "program": "dft", "energy_above_hull_meV_per_atom": 30, "band_gap_eV": 0.0, "magnetic_order": "ferromagnetic", "kind_of_order_is_decided_in_this_method": false}, "notes_on_the_results": {"notes": ["Both edges belong to the majority spin.", "HSE06's state is the lower of two that were found with the d or f orbitals filled differently, by 25 meV per atom.", "The remaining notes are on the crystal's structure and ground state.", "The crystal's relaxation began in space group Imma with 14 atoms in the primitive cell, and didn't keep that symmetry.", "The magnetic order is undecided, since the lowest states are too close to rank with confidence."]}, "run_times": {"this_property": ["HSE06 single point with band energies (14 atoms, 60 k-points, bands at 9 k-points, spin-polarised): 19 min on 16 vCPUs (AMD EPYC).", "PBEsol+U single point, 2 runs (14 atoms, 2×2×2 k-mesh, spin-polarised): 13 to 18 s each on 4 vCPUs (AMD EPYC).", "PBEsol+U search for the lowest filling of the orbitals (14 atoms, 2×2×2 k-mesh, spin-polarised, light settings): 4.6 min on 4 vCPUs (AMD EPYC).", "HSE06 single point with band energies, 2 runs (14 atoms, 60 k-points, spin-polarised): 95 s (bands at 7 k-points) and 2.0 min (bands at 9 k-points) on 32 vCPUs (AMD EPYC).", "Together these used 7.3 vCPU-hours."]}}